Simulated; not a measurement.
{"formula": "TiCrFeGa", "space_group": "F-43m", "property": "magnetic ordering temperature, exchange couplings and magnons", "method": {"name": "r²SCAN linear response, with a classical Monte Carlo", "program": "The DFT code and UppASD 6.0.2", "known_error": "On insulators it came within a fifth of the measured ordering temperature for 10 of 16 in our first test, but within a quarter for only 3 of 11 in a second, where it gave 0.5 to 5 times the measured one."}, "notes": ["The spins are turned slightly, with all the electrons free to relax, and the energy is mapped on E = −Σ J e·e over pairs of unit vectors, so a positive J favours parallel spins.", "The magnons are from linear spin-wave theory without anisotropy.", "The response is on a k-mesh of 512 points, with 52 empty bands and a smearing of 0.05 eV.", "The Curie–Weiss temperature is much rougher than an ordering temperature, and can have the wrong sign where couplings compete.", "A coupling's neighbours are the number of such pairs that an atom of its first site has, on average.", "With the same couplings, quantum spins S would have mean-field and Curie–Weiss temperatures (S + 1)/S times as large as these classical ones.", "For Cr, Mn, Fe and Ni, r²SCAN's couplings are about 1.1 to 1.7 times too strong (judging by Alaei et al., arXiv:2504.15764). Classical spins order too low, which partly hides that in the temperature.", "The remaining notes are on the crystal's structure and ground state.", "r²SCAN puts the magnetic metals Cr, Fe and Co too low in energy beside many of their compounds, so one that has been made can seem unstable, most of all where that element is among its competing phases.", "r²SCAN can choose the wrong magnetic order, or give one to a crystal that really has none."], "caution": "Some of these results are doubtful; see the notes after them.", "values": {"curie_temperature_K": 1550, "mean_field_temperature_K": 1900, "curie_weiss_temperature_K": 1900, "model_keeps_the_order": true, "magnon_bandwidth_meV": 423, "spin_wave_stiffness_meV_Å2": 1100, "exchange_stiffness_pJ_per_m": 25, "mean_spins_with_what_they_induce_μB": {"Cr": 2.99}, "chief_couplings": [{"pair": "Cr–Cr", "distance_Å": 4.21, "neighbours": 12, "J_meV": 37.8}, {"pair": "Cr–Cr", "distance_Å": 5.95, "neighbours": 6, "J_meV": 2.0}, {"pair": "Cr–Cr", "distance_Å": 7.29, "neighbours": 24, "J_meV": 1.1}]}, "structure": {"cell": {"a": 5.953}, "sites": [["Ti", "4a", 0, 0, 0], ["Cr", "4c", 0.25, 0.25, 0.25], ["Fe", "4d", 0.75, 0.75, 0.75], ["Ga", "4b", 0.5, 0.5, 0.5]], "relaxed_in": "r²SCAN", "starting_structure": "a calculated one from the Open Quantum Materials Database"}, "ground_state": {"method": "r²SCAN", "program": "dft", "energy_above_hull_meV_per_atom": 58, "magnetic_order": "ferromagnetic"}, "notes_on_the_results": {"notes": ["In this calculation it is an insulator, with a gap of 0.25 eV. That is judged on a k-mesh, between whose points so narrow a gap may close. The moment on Ti (0.15 μB) counts as induced, and not as a spin.", "All of one atom's couplings add up to: Cr +491 meV. The model fades them out between 7 and 14 Å, and each sum is of the faded ones, though the chief couplings are given whole.", "In the model this order is stable against every small turn, so no spiral, canting or other order lies lower.", "The remaining notes are on the crystal's structure and ground state.", "Calculated moments can open a gap as narrow as this crystal's in one that is really a metal, as r²SCAN's do in TaSe₂, though a real gap may also be wider."]}, "run_times": {"this_property": ["r²SCAN single point (4 atoms, 7×7×7 k-mesh, spin-polarised, light settings): 5 s on 4 vCPUs (AMD EPYC).", "r²SCAN single point with exchange couplings (4 atoms, 8×8×8 k-mesh, spin-polarised): 66 s on 4 vCPUs (AMD EPYC).", "UppASD, classical Heisenberg Monte Carlo temperature scan with the model's ground state and spin waves (1 spin and 112 couplings per cell, supercells of some thousands of spins): 38 s on 16 vCPUs (AMD EPYC).", "Together these used 15 vCPU-minutes."]}}